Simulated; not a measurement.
{"formula": "BiZnF6", "space_group": "P-31c", "property": "electric field gradients and quadrupole couplings", "method": {"name": "r²SCAN", "program": "dft", "known_error": "In our tests on 74 crystals, none a known magnet or with a U, 83 quadrupole couplings lay typically 10% from the measured ones, but small ones can be far off, and in four salts with nearly degenerate d orbitals Fe's Mössbauer splittings were mostly 1.6 to 3 times too large."}, "notes": ["The gradients are for atoms at rest. Vzz is the tensor's principal value of largest size. A coupling is the size of eQVzz/h, for the isotope's tabulated quadrupole moment Q (Stone, IAEA, INDC(NDS)-0833, 2021, and for Bi arXiv:2503.19488). The gradients are calculated with harder PAW data than usual, which can change the gradients at elements other than Bi by about a tenth.", "Spin–orbit coupling is left out, which can move the gradients at and beside Bi. In our tests it moved some heavy elements' by next to nothing, and Bi's in Bi₂Se₃ by over half.", "The gradients are those of the magnetic state, whose order, uneven filling of the orbitals or slight distortion can give a site a gradient or an asymmetry that the structure's symmetry forbids. Where it makes a site's atoms differ, the largest is given. An NQR line leaves out the hyperfine field of that order, which would split it.", "The remaining notes are on the crystal's structure and ground state.", "Without a U, r²SCAN can turn an insulating oxide or halide with moments into a metal.", "r²SCAN can give a metal moments that are too large, or that the real one lacks, and can choose the wrong order."], "caution": "Some of these results are doubtful; see the notes after them.", "values": {"sites": {"Bi": {"Vzz_1e21_V_per_m2": -4.97, "asymmetry": 0.0, "Vzz_axis": "along c", "isotope": "209Bi", "quadrupole_coupling_size_MHz": 50.7, "highest_NQR_line_MHz": 8.45}, "Zn": {"Vzz_1e21_V_per_m2": -1.69, "asymmetry": 0.0, "isotope": "67Zn", "quadrupole_coupling_size_MHz": 4.97, "highest_NQR_line_MHz": 1.49}, "F": {"Vzz_1e21_V_per_m2": 14.6, "asymmetry": 0.19}}}, "structure": {"cell": {"a": 5.205, "c": 9.857}, "sites": [["Bi", "2b", 0, 0, 0], ["Zn", "2c", "1/3", "2/3", 0.25], ["F", "12i", 0.0352, 0.349, 0.1289]], "relaxed_in": "r²SCAN", "starting_structure": "a calculated one from the Alexandria database"}, "ground_state": {"method": "r²SCAN", "program": "dft", "energy_above_hull_meV_per_atom": 61, "magnetic_order": "ferromagnetic", "kind_of_order_is_decided_in_this_method": false}, "notes_on_the_results": {"notes": ["By Löwdin's projections, Bi's p orbital along the axis of Vzz holds 0.43 electrons, and the two across it 0.41 each on average. These counts move charge from anions to cations, so they compare only between sites with like neighbours, and to about 0.03 electron. In our tests an imbalance of under 0.2 electron followed the gradient poorly.", "At Zn and F, a coarser mesh of k-points may change the gradient by up to a quarter, or by 0.04 × 10²¹ V/m² where it is small.", "The remaining notes are on the crystal's structure and ground state.", "Another structure of this formula, one from the Materials Project in space group R-3, lies 8 meV per atom below the crystal.", "The magnetic order is undecided, since no order with opposed spins was tried.", "By the formula's charges, its Bi has a partly filled s shell, so in the real crystal those ions may split into two valences, and have no moments. In our tests the lowest forms of BaBiO₃, SrBiO₃ and BiO₂ had two Bi sites and no moments."]}, "run_times": {"this_property": ["r²SCAN single point with electric field gradients, 2 runs (16 atoms, spin-polarised, 800 eV cutoff): 81 s (500 k-points) and 1.9 min (1,008 k-points) on 16 vCPUs (AMD EPYC).", "r²SCAN single point (16 atoms, 500 k-points, spin-polarised): 40 s on 16 vCPUs (AMD EPYC).", "Together these used 62 vCPU-minutes."]}}